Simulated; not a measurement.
{"material": "amorphous Hf₆₆Al₂₃Mg₁₁ oxide", "nominal_atomic_percent": {"Al": 8.29, "Hf": 23.78, "Mg": 3.96, "O": 63.96}, "how_its_cells_were_made": "The learned potential PET-MAD-S 1.6 cooled 6 melts of about 98 atoms (starting temperature 4000 to 4500 K) at 89 to 99 K/ps, with its pressure corrected to DFT's, to 45% of their starting temperature, and then to 300 K in a few ps. VASP, in r²SCAN+rVV10 without spin, then relaxed each glass's atoms and volume at 0 K. Springs kept the hot anions from pairing. So fast a quench leaves more disorder than a real glass has, and the composition may really crystallise or unmix.", "cell": "Number 5 of 6. One cell's values scatter about the glass's.", "atoms_in_the_cell": {"Al": 8, "Hf": 23, "Mg": 4, "O": 62}, "structure": {"method": "A learned potential's quench, last relaxed in r²SCAN+rVV10 by our DFT code.", "cubic_cell_side_angstrom": 10.626, "positions_angstrom": {"Al": [[7.84, 4.72, 7.84], [0.61, 1.64, 8.74], [8.68, 6.35, 4.42], [0.74, 9.69, 4.68], [7.24, 9.01, 8.02], [1.42, 3.35, 3.44], [10.11, 4.97, 1.82], [5.28, 9.86, 2.57]], "Hf": [[9.91, 7.35, 7.0], [5.67, 5.81, 0.06], [8.78, 6.86, 10.1], [9.23, 0.45, 7.1], [6.06, 2.83, 9.79], [7.09, 10.35, 10.59], [7.07, 3.62, 5.12], [2.11, 5.78, 0.83], [3.9, 8.5, 10.5], [3.71, 0.31, 8.48], [6.49, 8.14, 5.19], [0.95, 6.77, 4.12], [9.02, 9.12, 2.43], [0.64, 9.19, 10.1], [5.27, 6.24, 7.52], [2.57, 0.71, 2.11], [10.1, 1.64, 1.09], [0.06, 3.9, 6.13], [6.05, 0.98, 6.52], [2.99, 3.74, 8.34], [3.71, 4.17, 5.3], [4.58, 6.59, 3.08], [4.99, 2.67, 2.52]], "Mg": [[7.52, 4.2, 2.12], [9.21, 1.48, 4.25], [3.38, 1.17, 5.06], [0.12, 4.5, 9.39]], "O": [[9.27, 3.45, 1.73], [6.62, 10.07, 5.44], [0.83, 8.16, 5.74], [2.68, 6.95, 3.17], [5.11, 9.9, 9.59], [7.71, 3.32, 8.94], [6.94, 9.69, 1.84], [8.8, 9.02, 7.16], [5.23, 7.47, 1.19], [10.41, 5.71, 0.28], [5.09, 1.82, 8.32], [4.15, 0.09, 6.58], [7.61, 5.11, 3.88], [5.97, 3.92, 0.97], [3.95, 5.44, 1.35], [10.26, 5.92, 5.5], [6.95, 2.65, 3.3], [9.9, 6.2, 3.06], [8.7, 4.09, 6.34], [3.59, 5.23, 7.04], [10.41, 2.12, 7.24], [4.46, 6.94, 9.33], [1.99, 7.73, 0.33], [5.22, 8.47, 3.62], [9.67, 8.33, 0.72], [6.26, 1.4, 0.5], [4.92, 4.55, 3.62], [10.59, 2.61, 10.01], [5.96, 8.15, 7.22], [10.61, 2.9, 4.42], [7.91, 1.72, 5.86], [8.05, 7.96, 3.78], [1.04, 0.06, 0.8], [9.36, 0.42, 2.69], [9.32, 5.68, 8.35], [3.68, 2.04, 1.15], [5.29, 2.55, 5.46], [1.13, 4.36, 7.73], [0.18, 8.64, 3.36], [6.32, 4.65, 6.78], [1.07, 2.1, 2.22], [10.45, 7.79, 8.88], [2.36, 1.77, 8.83], [8.93, 0.3, 0.07], [2.07, 0.03, 4.09], [8.06, 6.9, 6.04], [2.87, 2.75, 6.41], [0.03, 10.6, 8.6], [4.77, 4.35, 9.29], [5.07, 6.57, 5.27], [7.29, 0.19, 8.11], [1.19, 4.73, 2.29], [2.11, 4.6, 9.96], [10.08, 0.03, 5.38], [1.8, 4.77, 4.78], [2.52, 9.5, 9.23], [4.7, 0.74, 3.28], [7.65, 5.94, 0.85], [7.57, 8.49, 9.64], [3.84, 9.74, 1.49], [3.09, 2.72, 3.72], [6.9, 5.98, 8.91]]}}, "density": {"method": "The volume that VASP's r²SCAN+rVV10 gave after the learned potential's quench.", "known_error": "It was 4% from the measured density (root mean square) in 45 oxide glasses and dense films.", "g_per_cm3": 7.49}, "thermal_conductivity": {"method": "Calculated by the harmonic theory of Allen and Feldman, in r²SCAN+rVV10 without spin, by our plane-wave PAW DFT code. That relaxed the cell's atoms again at its volume, to 0.003 eV/Å, and found its force constants by perturbation theory, at 500 eV and Γ. They were interpolated to 4×4×4 wavevectors, with the long-ranged forces of the Born charges. A mode's diffusivity sums its couplings to the others by the heat flux, and we gave that sum's delta function a Gaussian's standard deviation of 1.3 meV, which is four spacings of the lower half of the modes. The modes have Bose–Einstein statistics, and the structure is frozen at every temperature. Anharmonicity, the long free paths of sound waves, any electrons' heat and a film's interfaces are left out.", "known_error": "It usually reads low, and it failed its check on films. For about 55 bulk oxide glasses at room temperature, it gave a median 0.8 of the measured value, and 0.65 to 1.1 for eight in ten. About a quarter of those were measured as diffusivities, which we multiplied by our own heat capacities. For 19 oxide and nitride films the median was 0.8 too, but that range was 0.5 to 1.6, and it predicted the changes between one laboratory's films no better than assuming none. In–Zn and In–Ga–Zn oxides read 0.45 to 0.75, and no oxide of Hf or Zr could be checked. Other temperatures are nearly unchecked, and the cold values can be much lower still, as Si₃N₄'s was at 100 K.", "at_300_k_w_per_m_k": 0.799, "along_x_y_and_z_at_300_k_w_per_m_k": [0.791, 0.827, 0.778], "by_temperature_w_per_m_k": {"100 K": 0.372, "150 K": 0.525, "200 K": 0.644, "250 K": 0.733, "300 K": 0.799, "400 K": 0.882, "500 K": 0.93, "600 K": 0.958}}, "dielectric_response": {"method": "Perturbation theory in r²SCAN+rVV10 by our DFT code, on a shifted 2×2×2 mesh, with the ions' part from the harmonic modes at Γ. One soft mode can dominate that part in a cell.", "known_error": "These weren't themselves checked against measurements. In 356 oxide cells both constants were a median 2% above those of a method in VASP, whose static constant erred by about 25% against measured oxides. That one was 1.6 to 1.8 times too high for five of nine films with much La or Zr, and only 0.4 to 0.6 of the four highest measured constants, those of Nb₂O₅, SrTa₂O₆, LaLuO₃ and a bismuth borate.", "electronic_dielectric_constant": 3.81, "static_dielectric_constant": 16.4, "mean_born_charges_e": {"Al": 2.89, "Hf": 4.82, "Mg": 2.13, "O": -2.3}}, "run_times": ["r²SCAN+rVV10 relaxation, perturbation theory with a field and Allen–Feldman sums in our DFT code (97 atoms): 611 s on 16 vCPUs (AMD EPYC)."]}